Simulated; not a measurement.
{"series": "HfO2 with n Ba on cation sites and n Mo on cation sites, in a cell of 32 formula units, stress-free", "what_changes": "the number n", "about": "These values are gathered from the members' own records, and the series may have further members that aren't given here. A pair of members is compared in the methods that have both. The methods disagree on it if two put it in opposite orders, each by more than any stated margin, and it's otherwise too close to tell if one is within that margin. Signs are counted likewise. A percentage is null where the mean size is within the margin. Agreement between methods doesn't show that they're right.", "quantities": [{"quantity": "the monoclinic (P2₁/c) phase's energy over the polar phase's, in meV per formula unit", "methods_and_checks": ["DFT, from structures that the learned potential PET-MAD proposed. Each semilocal functional has its own relaxations, and any other method is a single point on those of r²SCAN+rVV10. The nearest checks against measurements follow, for r²SCAN+rVV10. The tetragonal phase's energy over the monoclinic's at 0 K, against the heats of that change in hot HfO2 and ZrO2: 28% too high on 2 values (mark 30%); the change is 98% off. This missed our marks. Whether the dopants with which one lab found a high remanent polarisation (Y, La, Sr, Ba, Nd, Sm and Er) favour polar over monoclinic HfO2, at 6.25%, more than those with a low one (Al, Ga, In, Mg, Co and Ni): 42 of 42 pairs go the right way. This met our marks. The order within either group wasn't tested. Which way HfO2's phases move with more Y, Sr, Ba, Mg or Ce, against experiment: 5 of 6 go the right way. This met our marks. The wrong one is Mg's."], "members": [{"member": "n = 0 (Hf32O64)", "r²SCAN+rVV10": -44.2, "r²SCAN": -61.7, "PBEsol": -60.8, "LDA": -49.6, "HSE06": -69.3, "RPA@r²SCAN": -45.1}, {"member": "n = 1 (Hf30BaMoO64)", "r²SCAN+rVV10": -31.2, "r²SCAN": -44.9, "PBEsol": -46.5, "LDA": -37.6, "HSE06": -50.3}, {"member": "n = 2 (Hf28Ba2Mo2O64)", "r²SCAN+rVV10": -17.2, "r²SCAN": -36.7, "PBEsol": -29.6, "LDA": -16.9, "HSE06": -54.5}], "agreement": {"margin": 2.0, "all methods": {"on_each_member's_sign": {"agree": 3, "disagree": 0}, "on_each_pair's_order": {"agree": 2, "disagree": 1}}, "r²SCAN against r²SCAN+rVV10": {"on_each_member's_sign": {"agree": 3, "disagree": 0}, "on_each_pair's_order": {"agree": 3, "disagree": 0}, "mean_difference": -16.9, "mean_absolute_difference_as_percent_of_the_mean_size": 54.8, "mean_absolute_difference_in_changes_between_members_as_percent_of_their_mean_size": 21.5}, "PBEsol against r²SCAN+rVV10": {"on_each_member's_sign": {"agree": 3, "disagree": 0}, "on_each_pair's_order": {"agree": 3, "disagree": 0}, "mean_difference": -14.8, "mean_absolute_difference_as_percent_of_the_mean_size": 47.8, "mean_absolute_difference_in_changes_between_members_as_percent_of_their_mean_size": 15.6}, "LDA against r²SCAN+rVV10": {"on_each_member's_sign": {"agree": 3, "disagree": 0}, "on_each_pair's_order": {"agree": 3, "disagree": 0}, "mean_difference": -3.83, "mean_absolute_difference_as_percent_of_the_mean_size": 13.1, "mean_absolute_difference_in_changes_between_members_as_percent_of_their_mean_size": 24.8}, "HSE06 against r²SCAN+rVV10": {"on_each_member's_sign": {"agree": 3, "disagree": 0}, "on_each_pair's_order": {"agree": 2, "disagree": 1}, "mean_difference": -27.2, "mean_absolute_difference_as_percent_of_the_mean_size": 88.0, "mean_absolute_difference_in_changes_between_members_as_percent_of_their_mean_size": 67.4}}}, {"quantity": "the tetragonal (P4₂/nmc) phase's energy over the polar phase's, in meV per formula unit", "methods_and_checks": ["DFT, from structures that the learned potential PET-MAD proposed. Each semilocal functional has its own relaxations, and any other method is a single point on those of r²SCAN+rVV10. The nearest checks against measurements follow, for r²SCAN+rVV10. The tetragonal phase's energy over the monoclinic's at 0 K, against the heats of that change in hot HfO2 and ZrO2: 28% too high on 2 values (mark 30%); the change is 98% off. This missed our marks. Whether the dopants with which one lab found a high remanent polarisation (Y, La, Sr, Ba, Nd, Sm and Er) favour polar over monoclinic HfO2, at 6.25%, more than those with a low one (Al, Ga, In, Mg, Co and Ni): 42 of 42 pairs go the right way. This met our marks. The order within either group wasn't tested. Which way HfO2's phases move with more Y, Sr, Ba, Mg or Ce, against experiment: 5 of 6 go the right way. This met our marks. The wrong one is Mg's."], "members": [{"member": "n = 0 (Hf32O64)", "r²SCAN+rVV10": 81.3, "r²SCAN": 82.7, "PBEsol": 75.3, "LDA": 68.3, "HSE06": 77.2, "RPA@r²SCAN": 74.4}, {"member": "n = 1 (Hf30BaMoO64)", "r²SCAN+rVV10": 37.7, "r²SCAN": 35.8, "PBEsol": 35.0, "LDA": 35.3, "HSE06": 27.7}, {"member": "n = 2 (Hf28Ba2Mo2O64)", "note": "Its own record lists a doubt. The cell that is listed as tetragonal is so only on average. It has distorted with the cell's own period, and only 50% of the Hf and Zr that could have eight bonds keep them. An undistorted tetragonal phase would lie higher.", "r²SCAN+rVV10": -15.4, "r²SCAN": -14.4, "PBEsol": -14.3, "LDA": -13.8, "HSE06": -25.8}], "agreement": {"margin": 2.0, "all methods": {"on_each_member's_sign": {"agree": 3, "disagree": 0}, "on_each_pair's_order": {"agree": 3, "disagree": 0}}, "r²SCAN against r²SCAN+rVV10": {"on_each_member's_sign": {"agree": 3, "disagree": 0}, "on_each_pair's_order": {"agree": 3, "disagree": 0}, "mean_difference": 0.167, "mean_absolute_difference_as_percent_of_the_mean_size": 3.2, "mean_absolute_difference_in_changes_between_members_as_percent_of_their_mean_size": 3.4}, "PBEsol against r²SCAN+rVV10": {"on_each_member's_sign": {"agree": 3, "disagree": 0}, "on_each_pair's_order": {"agree": 3, "disagree": 0}, "mean_difference": -2.53, "mean_absolute_difference_as_percent_of_the_mean_size": 7.3, "mean_absolute_difference_in_changes_between_members_as_percent_of_their_mean_size": 7.3}, "LDA against r²SCAN+rVV10": {"on_each_member's_sign": {"agree": 3, "disagree": 0}, "on_each_pair's_order": {"agree": 3, "disagree": 0}, "mean_difference": -4.6, "mean_absolute_difference_as_percent_of_the_mean_size": 12.6, "mean_absolute_difference_in_changes_between_members_as_percent_of_their_mean_size": 15.1}, "HSE06 against r²SCAN+rVV10": {"on_each_member's_sign": {"agree": 3, "disagree": 0}, "on_each_pair's_order": {"agree": 3, "disagree": 0}, "mean_difference": -8.17, "mean_absolute_difference_as_percent_of_the_mean_size": 18.2, "mean_absolute_difference_in_changes_between_members_as_percent_of_their_mean_size": 6.5}}}, {"quantity": "the polar phase's gap, in eV", "methods_and_checks": ["DFT, from structures that the learned potential PET-MAD proposed. Each semilocal functional has its own relaxations, and any other method is a single point on those of r²SCAN+rVV10. The gap counts a defect's level. The nearest checks against measurements follow. The HSE06 gap, against a film of Hf0.5Zr0.5O2: 6% too high on 1 value (mark 10%). This met our marks."], "members": [{"member": "n = 0 (Hf32O64)", "r²SCAN+rVV10": 4.98, "r²SCAN": 4.98, "PBEsol": 4.38, "LDA": 4.37, "HSE06": 6.14, "G₀W₀@r²SCAN": 6.47}, {"member": "n = 1 (Hf30BaMoO64)", "r²SCAN+rVV10": 1.79, "r²SCAN": 1.9, "PBEsol": 1.57, "LDA": 1.47, "HSE06": 2.76}, {"member": "n = 2 (Hf28Ba2Mo2O64)", "r²SCAN+rVV10": 2.0, "r²SCAN": 2.19, "PBEsol": 1.76, "LDA": 1.69, "HSE06": 2.97}], "agreement": {"margin": 0.03, "all methods": {"on_each_member's_sign": {"agree": 3, "disagree": 0}, "on_each_pair's_order": {"agree": 3, "disagree": 0}}, "r²SCAN against r²SCAN+rVV10": {"on_each_member's_sign": {"agree": 3, "disagree": 0}, "on_each_pair's_order": {"agree": 3, "disagree": 0}, "mean_difference": 0.1, "mean_absolute_difference_as_percent_of_the_mean_size": 3.4, "mean_absolute_difference_in_changes_between_members_as_percent_of_their_mean_size": 6.0}, "PBEsol against r²SCAN+rVV10": {"on_each_member's_sign": {"agree": 3, "disagree": 0}, "on_each_pair's_order": {"agree": 3, "disagree": 0}, "mean_difference": -0.353, "mean_absolute_difference_as_percent_of_the_mean_size": 12.1, "mean_absolute_difference_in_changes_between_members_as_percent_of_their_mean_size": 11.9}, "LDA against r²SCAN+rVV10": {"on_each_member's_sign": {"agree": 3, "disagree": 0}, "on_each_pair's_order": {"agree": 3, "disagree": 0}, "mean_difference": -0.413, "mean_absolute_difference_as_percent_of_the_mean_size": 14.1, "mean_absolute_difference_in_changes_between_members_as_percent_of_their_mean_size": 9.4}, "HSE06 against r²SCAN+rVV10": {"on_each_member's_sign": {"agree": 3, "disagree": 0}, "on_each_pair's_order": {"agree": 3, "disagree": 0}, "mean_difference": 1.03, "mean_absolute_difference_as_percent_of_the_mean_size": 35.3, "mean_absolute_difference_in_changes_between_members_as_percent_of_their_mean_size": 6.0}}}, {"quantity": "the barrier to uniform reversal by the tetragonal structure, in meV per formula unit", "methods_and_checks": ["DFT, from structures that the learned potential PET-MAD proposed. Each semilocal functional has its own relaxations, and any other method is a single point on those of r²SCAN+rVV10. A barrier is its top over the starting state, so it leaves out the larger climb from any lower structure on the way. Barriers have no measured values. The nearest checks against measurements follow, for r²SCAN+rVV10. The steepest slope of a uniform reversal's energy against its polarisation, on the route where it's least, against the coercive fields along c of (111) HfO2 films with Ce, Y or Zr: 7.7 times as large on 5 values (mark 50%). This missed our marks. Films switch by nuclei and moving walls."], "members": [{"member": "n = 0 (Hf32O64)", "r²SCAN+rVV10": 85.6, "r²SCAN": 84.6, "PBEsol": 79.8, "LDA": 78.9, "HSE06": 80.2, "RPA@r²SCAN": 83.9}, {"member": "n = 1 (Hf30BaMoO64)", "r²SCAN+rVV10": 54.2, "r²SCAN": 49.6, "PBEsol": 51.4, "LDA": 55.1, "HSE06": 40.1}, {"member": "n = 2 (Hf28Ba2Mo2O64)", "note": "Its own record lists a doubt. In r²SCAN, the reversed state of the route by the tetragonal structure relaxed to a structure nearer to the Pbcn phase.", "r²SCAN+rVV10": 16.0, "PBEsol": 15.9, "LDA": 22.3, "HSE06": 3.4}], "agreement": {"margin": 2.0, "all methods": {"on_each_member's_sign": {"agree": 3, "disagree": 0}, "on_each_pair's_order": {"agree": 3, "disagree": 0}}, "PBEsol against r²SCAN+rVV10": {"on_each_member's_sign": {"agree": 3, "disagree": 0}, "on_each_pair's_order": {"agree": 3, "disagree": 0}, "mean_difference": -2.9, "mean_absolute_difference_as_percent_of_the_mean_size": 5.6, "mean_absolute_difference_in_changes_between_members_as_percent_of_their_mean_size": 8.2}, "LDA against r²SCAN+rVV10": {"on_each_member's_sign": {"agree": 3, "disagree": 0}, "on_each_pair's_order": {"agree": 3, "disagree": 0}, "mean_difference": 0.167, "mean_absolute_difference_as_percent_of_the_mean_size": 8.9, "mean_absolute_difference_in_changes_between_members_as_percent_of_their_mean_size": 18.7}, "HSE06 against r²SCAN+rVV10": {"on_each_member's_sign": {"agree": 3, "disagree": 0}, "on_each_pair's_order": {"agree": 3, "disagree": 0}, "mean_difference": -10.7, "mean_absolute_difference_as_percent_of_the_mean_size": 20.6, "mean_absolute_difference_in_changes_between_members_as_percent_of_their_mean_size": 12.5}, "r²SCAN against r²SCAN+rVV10": {"on_each_member's_sign": {"agree": 2, "disagree": 0}, "on_each_pair's_order": {"agree": 1, "disagree": 0}, "mean_difference": -2.8, "mean_absolute_difference_as_percent_of_the_mean_size": 4.0, "mean_absolute_difference_in_changes_between_members_as_percent_of_their_mean_size": 11.5}}}, {"quantity": "the barrier to uniform reversal across the cation planes, in meV per formula unit", "methods_and_checks": ["DFT, from structures that the learned potential PET-MAD proposed. Each semilocal functional has its own relaxations, and any other method is a single point on those of r²SCAN+rVV10. A barrier is its top over the starting state, so it leaves out the larger climb from any lower structure on the way. Barriers have no measured values. The nearest checks against measurements follow, for r²SCAN+rVV10. The steepest slope of a uniform reversal's energy against its polarisation, on the route where it's least, against the coercive fields along c of (111) HfO2 films with Ce, Y or Zr: 7.7 times as large on 5 values (mark 50%). This missed our marks. Films switch by nuclei and moving walls."], "members": [{"member": "n = 0 (Hf32O64)", "r²SCAN+rVV10": 167.7, "r²SCAN": 182.0, "PBEsol": 170.5, "LDA": 166.2, "HSE06": 200.1, "RPA@r²SCAN": 180.2}, {"member": "n = 1 (Hf30BaMoO64)", "r²SCAN+rVV10": 147.0, "r²SCAN": 159.3, "PBEsol": 146.3, "LDA": 143.1, "HSE06": 173.8}, {"member": "n = 2 (Hf28Ba2Mo2O64)", "note": "Its own record lists a doubt. In r²SCAN the band across the cation planes settled on another way than in r²SCAN+rVV10, so its top (143.4 meV per formula unit) isn't counted as this route's barrier.", "r²SCAN+rVV10": 126.5, "PBEsol": 127.4, "LDA": 124.3, "HSE06": 152.5}], "agreement": {"margin": 2.0, "all methods": {"on_each_member's_sign": {"agree": 3, "disagree": 0}, "on_each_pair's_order": {"agree": 3, "disagree": 0}}, "PBEsol against r²SCAN+rVV10": {"on_each_member's_sign": {"agree": 3, "disagree": 0}, "on_each_pair's_order": {"agree": 3, "disagree": 0}, "mean_difference": 1.0, "mean_absolute_difference_as_percent_of_the_mean_size": 1.0, "mean_absolute_difference_in_changes_between_members_as_percent_of_their_mean_size": 8.5}, "LDA against r²SCAN+rVV10": {"on_each_member's_sign": {"agree": 3, "disagree": 0}, "on_each_pair's_order": {"agree": 3, "disagree": 0}, "mean_difference": -2.53, "mean_absolute_difference_as_percent_of_the_mean_size": 1.7, "mean_absolute_difference_in_changes_between_members_as_percent_of_their_mean_size": 5.8}, "HSE06 against r²SCAN+rVV10": {"on_each_member's_sign": {"agree": 3, "disagree": 0}, "on_each_pair's_order": {"agree": 3, "disagree": 0}, "mean_difference": 28.4, "mean_absolute_difference_as_percent_of_the_mean_size": 19.3, "mean_absolute_difference_in_changes_between_members_as_percent_of_their_mean_size": 15.5}, "r²SCAN against r²SCAN+rVV10": {"on_each_member's_sign": {"agree": 2, "disagree": 0}, "on_each_pair's_order": {"agree": 1, "disagree": 0}, "mean_difference": 13.3, "mean_absolute_difference_as_percent_of_the_mean_size": 8.5, "mean_absolute_difference_in_changes_between_members_as_percent_of_their_mean_size": 9.7}}}, {"quantity": "the barrier on the lowest free path found, in meV per formula unit", "methods_and_checks": ["DFT, from structures that the learned potential PET-MAD proposed. Each semilocal functional has its own relaxations, and any other method is a single point on those of r²SCAN+rVV10. A barrier is its top over the starting state, so it leaves out the larger climb from any lower structure on the way. On a free path the rows of atoms needn't reverse in step, so its barrier depends on the cell's size. The main method is r²SCAN+rVV10. The other methods have only the saddle that is highest in the main one. Barriers have no measured values. The nearest checks against measurements follow, for r²SCAN+rVV10. The steepest slope of a uniform reversal's energy against its polarisation, on the route where it's least, against the coercive fields along c of (111) HfO2 films with Ce, Y or Zr: 7.7 times as large on 5 values (mark 50%). This missed our marks. Films switch by nuclei and moving walls."], "members": [{"member": "n = 0 (Hf32O64)", "r²SCAN+rVV10": 60.9, "r²SCAN": 65.4, "PBEsol": 60.0, "LDA": 59.7}, {"member": "n = 1 (Hf30BaMoO64)", "r²SCAN+rVV10": 37.8, "r²SCAN": 35.9, "PBEsol": 35.3, "LDA": 37.2, "HSE06": 27.7}, {"member": "n = 2 (Hf28Ba2Mo2O64)", "note": "Its own record lists a doubt. The structure found as the free path's top lies no higher than an end of its path in HSE06 (-4.6 meV per formula unit), so it's no top there, and isn't given as a barrier. The free path's top lies at -0.36 eV a cell in PET-MAD and 0.18 in r²SCAN+rVV10, where an atom has moved 0.27 Å from the path. So the search is a poor guide here, and it wasn't tested that this saddle still joins the two states.", "r²SCAN+rVV10": 5.8, "r²SCAN": 2.5, "PBEsol": 6.7, "LDA": 12.0}]}, {"quantity": "the polarisation that reverses by the tetragonal structure, in μC/cm²", "methods_and_checks": ["DFT, from structures that the learned potential PET-MAD proposed. Each semilocal functional has its own relaxations, and any other method is a single point on those of r²SCAN+rVV10. The nearest checks against measurements follow, for r²SCAN+rVV10. The polarisation by the tetragonal route, against spontaneous ones inferred from Y-doped HfO2 films: 12% off on 3 values (mark 20%). This met our marks. That polarisation, against √3 times the remanent one of (111) HfO2 films with Ce, Y or Zr: 2.1 times as large on 5 values (mark 20%); the changes are 46% off; 2 of 2 go the right way. This missed our marks. A remanent value counts only the part of a film that is polar and switches."], "members": [{"member": "n = 0 (Hf32O64)", "r²SCAN+rVV10": 53.9, "r²SCAN": 52.2, "PBEsol": 54.4, "LDA": 56.9}, {"member": "n = 1 (Hf30BaMoO64)", "r²SCAN+rVV10": 52.4, "r²SCAN": 49.1, "PBEsol": 52.5, "LDA": 55.9}, {"member": "n = 2 (Hf28Ba2Mo2O64)", "note": "Its own record lists a doubt. In r²SCAN, the reversed state of the route by the tetragonal structure relaxed to a structure nearer to the Pbcn phase.", "r²SCAN+rVV10": 48.5, "PBEsol": 48.7, "LDA": 52.9}], "agreement": {"margin": 0.3, "all methods": {"on_each_member's_sign": {"agree": 3, "disagree": 0}, "on_each_pair's_order": {"agree": 3, "disagree": 0}}, "PBEsol against r²SCAN+rVV10": {"on_each_member's_sign": {"agree": 3, "disagree": 0}, "on_each_pair's_order": {"agree": 3, "disagree": 0}, "mean_difference": 0.267, "mean_absolute_difference_as_percent_of_the_mean_size": 0.5, "mean_absolute_difference_in_changes_between_members_as_percent_of_their_mean_size": 7.4}, "LDA against r²SCAN+rVV10": {"on_each_member's_sign": {"agree": 3, "disagree": 0}, "on_each_pair's_order": {"agree": 3, "disagree": 0}, "mean_difference": 3.63, "mean_absolute_difference_as_percent_of_the_mean_size": 7.0, "mean_absolute_difference_in_changes_between_members_as_percent_of_their_mean_size": 25.9}, "r²SCAN against r²SCAN+rVV10": {"on_each_member's_sign": {"agree": 2, "disagree": 0}, "on_each_pair's_order": {"agree": 1, "disagree": 0}, "mean_difference": -2.5, "mean_absolute_difference_as_percent_of_the_mean_size": 4.7, "mean_absolute_difference_in_changes_between_members_as_percent_of_their_mean_size": 106.7}}}, {"quantity": "the polarisation that reverses across the cation planes, in μC/cm²", "methods_and_checks": ["DFT, from structures that the learned potential PET-MAD proposed. Each semilocal functional has its own relaxations, and any other method is a single point on those of r²SCAN+rVV10. The nearest checks against measurements follow, for r²SCAN+rVV10. The polarisation by the tetragonal route, against spontaneous ones inferred from Y-doped HfO2 films: 12% off on 3 values (mark 20%). This met our marks. That polarisation, against √3 times the remanent one of (111) HfO2 films with Ce, Y or Zr: 2.1 times as large on 5 values (mark 20%); the changes are 46% off; 2 of 2 go the right way. This missed our marks. A remanent value counts only the part of a film that is polar and switches."], "members": [{"member": "n = 0 (Hf32O64)", "r²SCAN+rVV10": 68.2, "r²SCAN": 69.3, "PBEsol": 67.7, "LDA": 67.4}, {"member": "n = 1 (Hf30BaMoO64)", "r²SCAN+rVV10": 68.0, "r²SCAN": 70.5, "PBEsol": 68.1, "LDA": 67.0}, {"member": "n = 2 (Hf28Ba2Mo2O64)", "r²SCAN+rVV10": 70.1, "r²SCAN": 85.2, "PBEsol": 70.1, "LDA": 68.4}], "agreement": {"margin": 0.3, "all methods": {"on_each_member's_sign": {"agree": 3, "disagree": 0}, "on_each_pair's_order": {"agree": 2, "disagree": 1}}, "r²SCAN against r²SCAN+rVV10": {"on_each_member's_sign": {"agree": 3, "disagree": 0}, "on_each_pair's_order": {"agree": 2, "disagree": 0, "too_close_to_tell": 1}, "mean_difference": 6.23, "mean_absolute_difference_as_percent_of_the_mean_size": 9.1, "mean_absolute_difference_in_changes_between_members_as_percent_of_their_mean_size": 666.7}, "PBEsol against r²SCAN+rVV10": {"on_each_member's_sign": {"agree": 3, "disagree": 0}, "on_each_pair's_order": {"agree": 2, "disagree": 0, "too_close_to_tell": 1}, "mean_difference": -0.133, "mean_absolute_difference_as_percent_of_the_mean_size": 0.3, "mean_absolute_difference_in_changes_between_members_as_percent_of_their_mean_size": 28.6}, "LDA against r²SCAN+rVV10": {"on_each_member's_sign": {"agree": 3, "disagree": 0}, "on_each_pair's_order": {"agree": 2, "disagree": 0, "too_close_to_tell": 1}, "mean_difference": -1.17, "mean_absolute_difference_as_percent_of_the_mean_size": 1.7, "mean_absolute_difference_in_changes_between_members_as_percent_of_their_mean_size": 42.9}}}]}